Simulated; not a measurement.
{"formula": "IrAs3", "space_group": "Im-3", "property": "point defect", "of": {"defect": "Ge on As's site"}, "method": {"name": "r²SCAN supercell at one k-point, searched from several starting structures in PBEsol, corrected for its size, and set against HSE06's band edges", "program": "VASP 6.6.1, with our DFT code for the band edges and the permittivity, and pydefect 0.10.1 for the correction", "known_error": "Twenty-four acceptors' levels were 0.26 eV from measured ones on average, and mostly too deep; formation energies were 0.5 eV off for Schottky and Frenkel pairs, nearly all in halides, and a like calculation of neutral oxygen vacancies was 0.8 eV off."}, "notes": ["Charges from +1 to −1 were calculated, in a supercell of 64 atoms whose images lie 12.0 Å apart. There, at one mean-value k-point, away from Γ, VASP relaxed eight defect structures with PBEsol, and then, with r²SCAN, the best at each charge that the defect held. A relaxation stops, often at its first step in the second functional, once it is predicted to gain under 4 meV more in the first or 8 meV in the second, and that gain is counted. One that runs out of steps may have up to 50 meV left. The size correction (after Kumagai and Oba) uses a static permittivity of 18.9, from our DFT code's perturbation theory with r²SCAN. That functional gives this crystal a direct gap of only 0.39 eV, so the permittivity is a rough one, from a coarse k-mesh that avoids the points of high symmetry.", "This method can miss carriers that trap themselves on low-spin Co in its oxides, so it may miss one on Ir here, and a shallow level may in truth be deep.", "Only the nearest neighbours are listed, so longer bonds may be left out."], "caution": "Some of these results are doubtful; see the notes after them.", "values": {"host_band_gap_eV": 0.75, "stable_charges": [0, -1], "transition_levels": [{"charges": "0/-1", "above_valence_band_eV": 0.0, "below_conduction_band_eV": 0.75, "kind": "shallow acceptor"}], "formation_energy_with_fermi_level_at_valence_band_top_eV": {"0": -0.22, "-1": -0.21}, "formation_energy_with_fermi_level_in_mid_gap_eV": -0.59, "growth_for_these_energies": {"favours_the_defect": "most", "chemical_potentials_from_elements_at_0_K_eV": {"Ge": 0.0, "As": -0.32}, "in_equilibrium_with": ["elemental Ge", "solid IrAs₂ from the Materials Project"]}}, "structure": {"cell": {"a": 8.514}, "sites": [["Ir", "8c", 0.25, 0.25, 0.25], ["As", "24g", 0, 0.1451, 0.3479]], "relaxed_in": "r²SCAN", "starting_structure": "a measured one from the Crystallography Open Database"}, "ground_state": {"method": "r²SCAN", "program": "our DFT code", "energy_above_hull_meV_per_atom": 0, "magnetic_order": "none"}, "notes_on_the_results": {"notes": ["Its formation energy is below zero at every Fermi level, so either the crystal takes up this defect in bulk, or a competing phase that would limit it isn't listed.", "Aligned by the mean electrostatic potential, HSE06's valence-band top lies 0.13 eV below r²SCAN's, and its conduction-band bottom 0.25 eV above r²SCAN's, whose gap is 0.37 eV with the supercell's settings. These values leave out spin–orbit coupling, which widens the ground state's gap by 0.03 eV. Unless it is said below, a deep level stays put while those edges move, so its depth changes by that edge's shift.", "The level (0/−1) is shallow: no deeper state of its hole was found by a search that began in PBEsol, and a hydrogen-like model with a calculated band mass of 0.089 free-electron masses binds it by under 0.01 eV.", "At a charge of −1, it has 2 Ir at 2.46 Å and 2 As at 2.46 to 2.58 Å, where As had 2 Ir at 2.45 Å and 2 As at 2.47 to 2.59 Å.", "The remaining notes are on the crystal's structure and ground state.", "In r²SCAN, a gap as narrow as this crystal's is often half the real one, or less."]}, "run_times": {"this_property": ["Our DFT code, r²SCAN single point (16 atoms, 3×3×3 k-mesh): 6 s on 4 vCPUs (AMD EPYC).", "Our DFT code, HSE06 single point (16 atoms, 4×4×4 k-mesh): 39 s on 16 vCPUs (AMD EPYC).", "Our DFT code, r²SCAN single point with band energies (16 atoms, 4×4×4 k-mesh, bands at 4 k-points): 13 s on 4 vCPUs (AMD EPYC).", "Our DFT code, r²SCAN DFPT permittivity and Born charges with their ground state (16 atoms, 3×3×3 k-mesh): 4.1 min on 16 vCPUs (AMD EPYC).", "Our DFT code, r²SCAN DFPT Γ-point phonons with their ground state (16 atoms, 3×3×3 k-mesh): 8.6 min on 16 vCPUs (AMD EPYC).", "pydefect, finite-size charge corrections, 7 runs: 2 s each on 4 vCPUs (Intel Xeon), summing to 14 s.", "Its runs, timed or not, include those on the perfect crystal, and any on an element, but not those behind its hull of competing phases."]}}